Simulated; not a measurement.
{"series": "Ions by the loss of OEt from Si(OEt)X2, in the gas", "what_changes": "the ligand X", "about": "These values are gathered from the members' own records, and the series may have further members that aren't given here. A pair of members is compared in the methods that have both. The methods disagree on it if two put it in opposite orders, each by more than any stated margin, and it's otherwise too close to tell if one is within that margin. Signs are counted likewise. A percentage is null where the mean size is within the margin. Agreement between methods doesn't show that they're right.", "quantities": [{"quantity": "the threshold at 0 K of dissociative attachment, with the electron on what is lost, in eV", "methods_and_checks": ["A threshold is the least energy that an electron has to bring for the parts at rest, with no barrier or resonance calculated, and a negative one means that the step gives out energy. Single points in PySCF, in a triple-zeta basis with diffuse functions (quadruple zeta for CCSD(T)), on ωB97X-D3(BJ) structures, with a shared spin–orbit shift and, unless the value is vertical, zero-point energy. A member may never have been made. Each ion has the lowest form that any start reached. Other isomers weren't searched for, and may lie lower. Thresholds of attachment aren't checked against measurements."], "members": [{"member": "e⁻ + SiH2(OEt) → SiH2 + OEt⁻ (X = H)", "ωB97M-V": 2.0, "PBE0-D3(BJ)": 2.24, "r²SCAN-D4": 2.33, "B2GP-PLYP-D3(BJ)": 2.2, "CCSD(T)": 2.07}, {"member": "e⁻ + SiMe2(OEt) → SiMe2 + OEt⁻ (X = Me)", "ωB97M-V": 2.02, "PBE0-D3(BJ)": 2.26, "r²SCAN-D4": 2.33, "B2GP-PLYP-D3(BJ)": 2.22, "CCSD(T)": 2.12}, {"member": "e⁻ + SiF2(OEt) → SiF2 + OEt⁻ (X = F)", "ωB97M-V": 1.06, "PBE0-D3(BJ)": 1.36, "r²SCAN-D4": 1.47, "B2GP-PLYP-D3(BJ)": 1.32, "CCSD(T)": 1.23}, {"member": "e⁻ + SiCl2(OEt) → SiCl2 + OEt⁻ (X = Cl)", "ωB97M-V": 1.29, "PBE0-D3(BJ)": 1.53, "r²SCAN-D4": 1.61, "B2GP-PLYP-D3(BJ)": 1.5, "CCSD(T)": 1.41}, {"member": "e⁻ + Si(NMe2)2(OEt) → Si(NMe2)2 + OEt⁻ (X = NMe2, dimethylamido)", "ωB97M-V": 1.18, "PBE0-D3(BJ)": 1.38, "r²SCAN-D4": 1.43, "B2GP-PLYP-D3(BJ)": 1.33}, {"member": "e⁻ + Si(OH)2(OEt) → Si(OH)2 + OEt⁻ (X = OH, hydroxo)", "ωB97M-V": 1.06, "PBE0-D3(BJ)": 1.33, "r²SCAN-D4": 1.41, "B2GP-PLYP-D3(BJ)": 1.27, "CCSD(T)": 1.2}, {"member": "e⁻ + Si(OMe)2(OEt) → Si(OMe)2 + OEt⁻ (X = OMe, methoxo)", "ωB97M-V": 1.03, "PBE0-D3(BJ)": 1.28, "r²SCAN-D4": 1.37, "B2GP-PLYP-D3(BJ)": 1.23, "CCSD(T)": 1.18}], "agreement": {"margin": 0.05, "all methods": {"on_each_member's_sign": {"agree": 7, "disagree": 0}, "on_each_pair's_order": {"agree": 15, "disagree": 0, "too_close_to_tell": 6}}, "PBE0-D3(BJ) against ωB97M-V": {"on_each_member's_sign": {"agree": 7, "disagree": 0}, "on_each_pair's_order": {"agree": 15, "disagree": 0, "too_close_to_tell": 6}, "mean_difference": 0.249, "mean_absolute_difference_as_percent_of_the_mean_size": 18.0, "mean_absolute_difference_in_changes_between_members_as_percent_of_their_mean_size": 7.3}, "r²SCAN-D4 against ωB97M-V": {"on_each_member's_sign": {"agree": 7, "disagree": 0}, "on_each_pair's_order": {"agree": 15, "disagree": 0, "too_close_to_tell": 6}, "mean_difference": 0.33, "mean_absolute_difference_as_percent_of_the_mean_size": 24.0, "mean_absolute_difference_in_changes_between_members_as_percent_of_their_mean_size": 11.4}, "B2GP-PLYP-D3(BJ) against ωB97M-V": {"on_each_member's_sign": {"agree": 7, "disagree": 0}, "on_each_pair's_order": {"agree": 16, "disagree": 0, "too_close_to_tell": 5}, "mean_difference": 0.204, "mean_absolute_difference_as_percent_of_the_mean_size": 14.8, "mean_absolute_difference_in_changes_between_members_as_percent_of_their_mean_size": 7.1}, "CCSD(T) against ωB97M-V": {"on_each_member's_sign": {"agree": 6, "disagree": 0}, "on_each_pair's_order": {"agree": 11, "disagree": 0, "too_close_to_tell": 4}, "mean_difference": 0.125, "mean_absolute_difference_as_percent_of_the_mean_size": 8.9, "mean_absolute_difference_in_changes_between_members_as_percent_of_their_mean_size": 8.4}}}, {"quantity": "the threshold at 0 K of dissociative ionisation, in eV", "methods_and_checks": ["A threshold is the least energy that an electron has to bring for the parts at rest, with no barrier or resonance calculated, and a negative one means that the step gives out energy. Single points in PySCF, in a triple-zeta basis with diffuse functions (quadruple zeta for CCSD(T)), on ωB97X-D3(BJ) structures, with a shared spin–orbit shift and, unless the value is vertical, zero-point energy. A member may never have been made. Each ion has the lowest form that any start reached. Other isomers weren't searched for, and may lie lower. The check that follows covers only the members that are marked as within it. On 16 measured thresholds of dissociative ionisation (of halomethanes, three hydrides and three carbonyls), ωB97M-V is off by a mean of 0.25 eV (2.1%), which passes the limit of 3% that was set beforehand, as do its trends."], "members": [{"member": "e⁻ + SiH2(OEt) → SiH2⁺ + OEt + 2 e⁻ (X = H)", "note": "OEt keeps 1 imaginary mode, of up to 64i cm⁻¹, which pushing the atoms that way didn't remove.", "ωB97M-V": 12.59, "PBE0-D3(BJ)": 12.64, "r²SCAN-D4": 12.69, "B2GP-PLYP-D3(BJ)": 12.71, "CCSD(T)": 12.83}, {"member": "e⁻ + SiMe2(OEt) → SiMe2⁺ + OEt + 2 e⁻ (X = Me)", "note": "OEt keeps 1 imaginary mode, of up to 64i cm⁻¹, which pushing the atoms that way didn't remove.", "ωB97M-V": 11.31, "PBE0-D3(BJ)": 11.29, "r²SCAN-D4": 11.31, "B2GP-PLYP-D3(BJ)": 11.46, "CCSD(T)": 11.62}, {"member": "e⁻ + SiF2(OEt) → SiF2⁺ + OEt + 2 e⁻ (X = F)", "note": "OEt keeps 1 imaginary mode, of up to 64i cm⁻¹, which pushing the atoms that way didn't remove.", "ωB97M-V": 13.39, "PBE0-D3(BJ)": 13.43, "r²SCAN-D4": 13.41, "B2GP-PLYP-D3(BJ)": 13.56, "CCSD(T)": 13.65}, {"member": "e⁻ + SiCl2(OEt) → SiCl2⁺ + OEt + 2 e⁻ (X = Cl)", "note": "OEt keeps 1 imaginary mode, of up to 64i cm⁻¹, which pushing the atoms that way didn't remove.", "ωB97M-V": 12.46, "PBE0-D3(BJ)": 12.45, "r²SCAN-D4": 12.43, "B2GP-PLYP-D3(BJ)": 12.61, "CCSD(T)": 12.69}, {"member": "e⁻ + Si(NMe2)2(OEt) → Si(NMe2)2⁺ + OEt + 2 e⁻ (X = NMe2, dimethylamido)", "note": "OEt keeps 1 imaginary mode, of up to 64i cm⁻¹, which pushing the atoms that way didn't remove.", "ωB97M-V": 10.28, "PBE0-D3(BJ)": 10.18, "r²SCAN-D4": 10.16, "B2GP-PLYP-D3(BJ)": 10.31}, {"member": "e⁻ + Si(OH)2(OEt) → Si(OH)2⁺ + OEt + 2 e⁻ (X = OH, hydroxo)", "note": "OEt keeps 1 imaginary mode, of up to 64i cm⁻¹, which pushing the atoms that way didn't remove.", "ωB97M-V": 11.72, "PBE0-D3(BJ)": 11.73, "r²SCAN-D4": 11.7, "B2GP-PLYP-D3(BJ)": 11.87, "CCSD(T)": 12.0}, {"member": "e⁻ + Si(OMe)2(OEt) → Si(OMe)2⁺ + OEt + 2 e⁻ (X = OMe, methoxo)", "note": "OEt keeps 1 imaginary mode, of up to 64i cm⁻¹, which pushing the atoms that way didn't remove.", "ωB97M-V": 11.18, "PBE0-D3(BJ)": 11.16, "r²SCAN-D4": 11.14, "B2GP-PLYP-D3(BJ)": 11.26, "CCSD(T)": 11.43}], "agreement": {"margin": 0.05, "all methods": {"on_each_member's_sign": {"agree": 7, "disagree": 0}, "on_each_pair's_order": {"agree": 21, "disagree": 0}}, "PBE0-D3(BJ) against ωB97M-V": {"on_each_member's_sign": {"agree": 7, "disagree": 0}, "on_each_pair's_order": {"agree": 21, "disagree": 0}, "mean_difference": -0.00714, "mean_absolute_difference_as_percent_of_the_mean_size": 0.3, "mean_absolute_difference_in_changes_between_members_as_percent_of_their_mean_size": 4.5}, "r²SCAN-D4 against ωB97M-V": {"on_each_member's_sign": {"agree": 7, "disagree": 0}, "on_each_pair's_order": {"agree": 21, "disagree": 0}, "mean_difference": -0.0129, "mean_absolute_difference_as_percent_of_the_mean_size": 0.4, "mean_absolute_difference_in_changes_between_members_as_percent_of_their_mean_size": 6.1}, "B2GP-PLYP-D3(BJ) against ωB97M-V": {"on_each_member's_sign": {"agree": 7, "disagree": 0}, "on_each_pair's_order": {"agree": 21, "disagree": 0}, "mean_difference": 0.121, "mean_absolute_difference_as_percent_of_the_mean_size": 1.0, "mean_absolute_difference_in_changes_between_members_as_percent_of_their_mean_size": 4.4}, "CCSD(T) against ωB97M-V": {"on_each_member's_sign": {"agree": 6, "disagree": 0}, "on_each_pair's_order": {"agree": 15, "disagree": 0}, "mean_difference": 0.262, "mean_absolute_difference_as_percent_of_the_mean_size": 2.2, "mean_absolute_difference_in_changes_between_members_as_percent_of_their_mean_size": 3.4}}}, {"quantity": "the threshold at 0 K of dissociative attachment, with the electron on what remains, in eV", "methods_and_checks": ["A threshold is the least energy that an electron has to bring for the parts at rest, with no barrier or resonance calculated, and a negative one means that the step gives out energy. Single points in PySCF, in a triple-zeta basis with diffuse functions (quadruple zeta for CCSD(T)), on ωB97X-D3(BJ) structures, with a shared spin–orbit shift and, unless the value is vertical, zero-point energy. A member may never have been made. Each ion has the lowest form that any start reached. Other isomers weren't searched for, and may lie lower. Thresholds of attachment aren't checked against measurements."], "members": [{"member": "e⁻ + SiH2(OEt) → SiH2⁻ + OEt (X = H)", "note": "OEt keeps 1 imaginary mode, of up to 64i cm⁻¹, which pushing the atoms that way didn't remove.", "ωB97M-V": 2.57, "PBE0-D3(BJ)": 2.46, "r²SCAN-D4": 2.44, "B2GP-PLYP-D3(BJ)": 2.78, "CCSD(T)": 2.66}, {"member": "e⁻ + SiMe2(OEt) → SiMe2⁻ + OEt (X = Me)", "note": "OEt keeps 1 imaginary mode, of up to 64i cm⁻¹, which pushing the atoms that way didn't remove.", "ωB97M-V": 3.25, "PBE0-D3(BJ)": 3.17, "r²SCAN-D4": 3.17, "B2GP-PLYP-D3(BJ)": 3.41, "CCSD(T)": 3.33}, {"member": "e⁻ + SiF2(OEt) → SiF2⁻ + OEt (X = F)", "note": "OEt keeps 1 imaginary mode, of up to 64i cm⁻¹, which pushing the atoms that way didn't remove.", "ωB97M-V": 2.4, "PBE0-D3(BJ)": 2.37, "r²SCAN-D4": 2.46, "B2GP-PLYP-D3(BJ)": 2.65, "CCSD(T)": 2.63}, {"member": "e⁻ + SiCl2(OEt) → SiCl2⁻ + OEt (X = Cl)", "note": "OEt keeps 1 imaginary mode, of up to 64i cm⁻¹, which pushing the atoms that way didn't remove.", "ωB97M-V": 1.76, "PBE0-D3(BJ)": 1.69, "r²SCAN-D4": 1.76, "B2GP-PLYP-D3(BJ)": 1.94, "CCSD(T)": 1.9}], "agreement": {"margin": 0.05, "all methods": {"on_each_member's_sign": {"agree": 4, "disagree": 0}, "on_each_pair's_order": {"agree": 5, "disagree": 0, "too_close_to_tell": 1}}, "PBE0-D3(BJ) against ωB97M-V": {"on_each_member's_sign": {"agree": 4, "disagree": 0}, "on_each_pair's_order": {"agree": 6, "disagree": 0}, "mean_difference": -0.0725, "mean_absolute_difference_as_percent_of_the_mean_size": 2.9, "mean_absolute_difference_in_changes_between_members_as_percent_of_their_mean_size": 5.4}, "r²SCAN-D4 against ωB97M-V": {"on_each_member's_sign": {"agree": 4, "disagree": 0}, "on_each_pair's_order": {"agree": 5, "disagree": 0, "too_close_to_tell": 1}, "mean_difference": -0.0375, "mean_absolute_difference_as_percent_of_the_mean_size": 2.7, "mean_absolute_difference_in_changes_between_members_as_percent_of_their_mean_size": 14.0}, "B2GP-PLYP-D3(BJ) against ωB97M-V": {"on_each_member's_sign": {"agree": 4, "disagree": 0}, "on_each_pair's_order": {"agree": 6, "disagree": 0}, "mean_difference": 0.2, "mean_absolute_difference_as_percent_of_the_mean_size": 8.0, "mean_absolute_difference_in_changes_between_members_as_percent_of_their_mean_size": 6.5}, "CCSD(T) against ωB97M-V": {"on_each_member's_sign": {"agree": 4, "disagree": 0}, "on_each_pair's_order": {"agree": 5, "disagree": 0, "too_close_to_tell": 1}, "mean_difference": 0.135, "mean_absolute_difference_as_percent_of_the_mean_size": 5.4, "mean_absolute_difference_in_changes_between_members_as_percent_of_their_mean_size": 10.8}}}]}